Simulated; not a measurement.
{"formula": "ScPd8Te2", "space_group": "Immm", "property": "orbital make-up of the electronic states", "method": {"name": "r²SCAN, with Löwdin's projections of the states", "program": "our DFT code", "known_error": "In our tests on 61 crystals, our DFT code and VASP agreed within 0.05 eV on a centre and 1 point on a share nine times in ten, but another choice of orbitals often changes a share by 10 to 60% of itself, and typically moves a centre by 0.1 eV, or by 0.3 for an early metal's d and 0.7 for a metal's p."}, "notes": ["Our DFT code projects the states on free atoms' orbitals, made orthogonal by Löwdin's method, and our own script averages over energy, so counts and shares are approximate.", "A shell's centre is the mean energy of the middle 80% of its filled states, over all its element's atoms, and its marks are the means around their 10% and 90% points. Its count includes its share of the bonds, so a formally empty shell has one too.", "Energies are from the Fermi level, and states are counted down to −12 eV, or −17 for Sc 3d, Te 5s and Te 5p. A shell may have gaps between its marks, so its centre is a mean and needn't be a level. Weight in a distant band can pull a mark far out, and the centre too.", "Densities of states are of both spins, and are converged to about 5%, except beside narrow peaks and in dips. Those at the Fermi level are averaged over about 0.1 eV, so beside a steep edge they take in its tail.", "The rest of the states lies in shells that aren't named, such as most elements' outer s, or in no orbital, as between the atoms. Most metals' empty p shells aren't projected on, so their neighbours' counts and shares take in part of that weight.", "The d shell of Sc is wide enough to take in part of the neighbours' states, so its weight in the filled states and at the Fermi level can be too high.", "These states are calculated without spin–orbit coupling, which would split Te 5p."], "values": {"filled_shells": {"Sc 3d": {"electrons_per_atom": 1.6, "centre_eV": -2.81, "lower_mark_eV": -4.6, "upper_mark_eV": -0.7}, "Pd 4d": {"electrons_per_atom": 9.3, "centre_eV": -2.96, "lower_mark_eV": -4.8, "upper_mark_eV": -1.3}, "Te 5s": {"electrons_per_atom": 1.7, "centre_eV": -12.77, "lower_mark_eV": -13.4, "upper_mark_eV": -5.9}, "Te 5p": {"electrons_per_atom": 4.0, "centre_eV": -4.96, "lower_mark_eV": -6.7, "upper_mark_eV": -0.9}}, "states_at_the_fermi_level_per_eV_per_atom": 0.59, "mean_states_per_eV_per_atom_in_ranges_from_the_fermi_level": {"−1.5 to 0 eV": 0.7, "−0.3 to 0 eV": 0.54, "0 to 0.3 eV": 0.44, "0 to 1.5 eV": 0.36}, "shares_at_the_fermi_level_percent": {"Pd 4d": 54, "Te 5p": 25, "Sc 3d": 5, "Te 5s": 2, "the rest": 14}, "states_at_the_fermi_level_per_eV_per_atom_of_its_element": {"Sc 3d": 0.32, "Pd 4d": 0.44, "Te 5s": 0.053, "Te 5p": 0.83}}, "structure": {"cell": {"a": 4.037, "b": 7.407, "c": 12.695}, "sites": [["Sc", "2a", 0, 0, 0], ["Pd", "4h", 0, 0.2259, 0.5], ["Pd", "4j", 0.5, 0, 0.1479], ["Pd", "8l", 0, 0.2593, 0.1671], ["Te", "4i", 0, 0, 0.3358]], "relaxed_in": "r²SCAN", "starting_structure": "a calculated one from the Alexandria database"}, "ground_state": {"method": "r²SCAN", "program": "our DFT code", "energy_above_hull_meV_per_atom": 47, "magnetic_order": "none"}, "notes_on_the_results": {"notes": ["Within 1.5 eV of the Fermi level the density of states, per eV and atom and averaged over about 0.1 eV, is highest (1.10) at −1.15 eV. Within 1.5 eV of the Fermi level it is lowest (0.29) at +1.05 eV."]}, "run_times": {"this_property": ["Our DFT code, r²SCAN single point with density of states (11 atoms, 9×9×9 k-mesh, 17×17×17 k-mesh for the density of states): 72 s on 16 vCPUs (AMD EPYC)."]}}